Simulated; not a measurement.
{"formula": "Zr6PdZn", "space_group": "I4/mmm", "property": "optical response and colour of a metal", "method": {"name": "r²SCAN", "program": "dft", "known_error": "In our tests on 21 metals, its reflectance near 633 nm missed the measured one by 4 percentage points in the median, but by 19 to 28 in copper, TiN and AuAl₂, and in an earlier test by 38 in VN."}, "notes": ["The spectrum is that of independent particles, without local fields or spin–orbit coupling. The free electrons' damping isn't calculated, but taken as 0.1 eV. The transitions between bands are smeared by 0.1 eV, and their lifetimes, which would smooth peaks and dips, are left out.", "A reflectance is a flat surface's at normal incidence, and the colour is that of its mirror reflection in daylight. They and ε are means over polarisations. The film is free-standing and has that mean ε, and the sunlight is AM1.5G. The sphere is far smaller than the wavelength, and a value for a range is a mean over photon energy.", "The lowest plasmon is taken as the first energy at which ε₁ rises through zero with an ε₂ under 2, or under 5 if that zero is sharp. The strongest peak of energy loss can lie far higher. Over 8 eV ε₁ often grazes zero, so the plasmon can be many eV wide, and another zero could have counted. Its energy hasn't been tested against measurement."], "values": {"unscreened_plasma_energy_of_free_electrons_eV": 2.89, "least_unscreened_plasma_energy_over_polarisations_eV": 2.65, "polarisation_of_plasmon_and_onset": "across c", "lowest_plasmon_eV": 16.03, "interband_onset_eV": null, "reflectance_percent": {"450 nm": 53, "550 nm": 64, "633 nm": 65, "650 nm": 66}, "permittivity_at_633_nm": {"ε1": -9.9, "ε2": 24}, "interband_ε2": {"0.5 eV": 103, "0.75 eV": 58, "1 eV": 58, "1.25 eV": 43, "1.5 eV": 36, "2 eV": 23, "3 eV": 12, "5 eV": 9.5}, "plasmonic_quality_−ε1/ε2_at_633_nm": 0.41, "colour_CIELAB": {"L*": 83, "a*": -1, "b*": 9, "C*": 9}, "sunlight_absorbed_by_an_opaque_piece_percent": 35, "daylight_through_a_10_nm_film_percent": 22, "width_of_hyperbolic_range_eV": 0.0, "absorption_of_a_small_sphere_in_water_um2_per_um3": {"400 to 700 nm": 16, "700 to 1350 nm": 3.6}, "mean_interband_ε2_from_800_to_2500_nm": 55}, "structure": {"cell": {"a": 4.512, "c": 16.43}, "sites": [["Zr", "4e", 0, 0, 0.2501], ["Zr", "8g", 0, 0.5, 0.1136], ["Pd", "2a", 0, 0, 0], ["Zn", "2b", 0, 0, 0.5]], "relaxed_in": "r²SCAN", "starting_structure": "a calculated one from the Alexandria database"}, "ground_state": {"method": "r²SCAN", "program": "dft", "energy_above_hull_meV_per_atom": 31, "magnetic_order": "none"}, "notes_on_the_results": {"notes": ["The free electrons' plasma energy is 2.89 eV (3.0 across c and 2.7 along c). The plasmon is given for light polarised across c, where the crystal conducts best. That polarisation's ε₁ first rises through zero at 0.84 eV, but with an ε₂ of 51 that is too damped to count as a plasmon. The lowest zero that is sharp, or has little loss, is the plasmon at 16.03 eV.", "For light polarised across c, the ε₂ of the transitions between bands is already over 1 at 0.3 eV, the lowest energy that is looked at, so no onset is given. A clear window, in which it stays under 1 just above the plasmon, is looked for only where the plasmon lies under 5 eV.", "The absorption of a small sphere of it in water has no strong, clear peak between 0.5 and 5 eV, but rises to 55 μm² per μm³ by 5 eV. The sphere's plasmon needs ε₁ near −3.5 and a small ε₂.", "From 0.84 eV to 1.00 eV, ε₁ is negative for one polarisation and positive for another, and that is the widest of several such stretches. But to count as hyperbolic it has to be larger in size than ε₂ in both, and no such range is 0.05 eV wide. Within that stretch it comes nearest at 0.92 eV, where ε is 3.7 + 53i across c and −4.8 + 70i along c."]}, "run_times": {"this_property": ["r²SCAN single point with independent-particle optics (8 atoms, 400 k-points, 200-point k-mesh for the optics, 135 bands, k·p interpolation between the k-points): 74 s on 4 vCPUs (AMD EPYC)."]}}